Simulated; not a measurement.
{"step": "Ti(CH3)Cl3* → Ti(CH2)Cl3* + H*", "covered_by": "Cl*, 14 in the cell, or 10.0 a nm²", "face": "Al₃Ti(110)", "about": "Part of a network of reactions for the thermal atomic layer deposition of Al3Ti on itself. The slab was cut from the crystal at rev-vdW-DF2's lattice (a = 3.833, c = 8.610 Å), and is 8.1 Å thick, with its lowest 57% of atoms held and Al outermost. In rev-vdW-DF2 it had the lowest surface energy of 23 endings of 9 low-index faces that aren't polar, each in its smallest cell, at chemical potentials midway between those of the film's equilibria with its two neighbouring solids. In rev-vdW-DF2's tests of this slab with Cl, CO and an adatom, a finer k-mesh than the energies' moved an energy of adsorption by up to 0.03 eV (1.9%), a wider cell (where the site was the same) by 0.007 eV (0.5%), and more held layers by 0.07 eV (4.5%), where the percentages are of those energies' mean size.", "method": "Plane-wave PAW DFT in our DFT code. rev-vdW-DF2 made the structures and vibrations, from starts that learned potentials proposed, and r²SCAN+rVV10, optB88-vdW and RPBE are single points on those structures. optB88-vdW is close kin to rev-vdW-DF2, so their agreement shows little. RPBE has no dispersion, so it binds large fragments too weakly, to the slab and to each other. A star marks what is adsorbed. Energies are electronic, with no zero-point energy unless they say so. PET-MAD ran with D3 dispersion. The slab is Al66Ti18, with its lowest 48 atoms held, in a cell of 1.40 nm² by 30 Å, with a dipole correction. Its k-mesh is 2×2 shifted for structures and 3×3 shifted for energies, which are extrapolated from a Gaussian smearing of 0.2 eV. Each energy had a search for lower electronic states. rev-vdW-DF2's also tested for a magnet, and the other methods have spin only where it found one. In a bond or a structure the slab's atoms are marked (s) and the layer's (l), and z is from the slab's highest atom under the layer alone. Atoms count as bonded within 1.22 times the sum of their covalent radii plus 0.1 Å, and hollows of different stacking aren't told apart. Wavenumbers are with the slab held still, so by the reduced mass the stretch of a bond to one of its atoms is too low, by up to about half where that atom is much the lighter. The layer is held still too, so the stretch of a heavy atom's bond to one of its light atoms can be several times too low. The layer's copies are spectators, and whatever the equation names is added to them. Every structure has that same count, which stay whole on the slab but are arranged anew, and its energy is taken against the layer alone, as its own search arranged it, which needn't be the lowest way. What is added can squeeze the spectators into the rest of a small cell, which can cost more than on a wide face at this coverage. Only a metal atom that is added, bare or in a complex, may bond to spectators, and not if one of its ligands is their like. Any other bond to one counts as another species, and so as another step. Whether such a layer would form, or last at a process's temperature, isn't tested here. Each reactant and product is at its lowest found, in a cell of its own with the whole layer. But Ti(CH3)Cl3* was sought by landing the free molecule, so a lower form may lie behind a barrier. A path may pass through such a form, and the values still count from the given one.", "the_layer_alone_in_rev-vdW-DF2": {"copies_by_their_bonds": {"Cl to 2 Al": 10, "Cl to 2 Al and 1 Ti": 4}, "it_rebuilds_the_face": "It moves atoms of the slab by up to about 1.5 Å."}, "search": "The learned potential PET-MAD began 18 scans and 40 guesses with the bonds half made, tried tops in 128 further arrangements of the spectators, and refined the lowest. A further search put DFT's top on the clean face among the spectators. DFT tried only the lowest few paths, and a lower one may exist. Moves between sites, of the spectators too, are taken to be faster than the step.", "known_errors": ["Against 15 barriers of small molecules on Ru, Rh, Ir and NiAl, derived from measurements (three are those of functionals that match molecular beams, one of them RPBE), the mean absolute error was 0.41 eV (46% of the mean size) in rev-vdW-DF2, 0.50 (55%) in r²SCAN+rVV10, 0.35 (39%) in optB88-vdW and 0.16 (18%) in RPBE. On average rev-vdW-DF2 put the 7 from the gas 0.56 eV (77%) too low, the 5 splittings on the surface 0.29 eV (31%) too low and the 3 recombinations 0.28 eV (22%) too high. In rev-vdW-DF2, 29 differences between them of over 0.2 eV (0.87 on average) were 58% off, and 86% had the right sign. So rev-vdW-DF2 missed our pass mark (0.2 eV and 25%, with differences under 50% off and 85% right in sign). RPBE met it. Trends between faces are barely tested. No measured case had a halogen, a precursor or a large ligand, or was on Mo or a silicide.", "In all 26 whole reactions that were checked against tabulated enthalpies (of metal halides, carbonyls and RuO₄), all four methods put the way from the gaseous precursor to the film too far uphill, by a mean 1.6 to 1.9 eV a molecule (47% to 57% of the mean size). Their spread doesn't show this error, and how it's shared among the steps is unknown.", "That check is of clean faces. Among spectators only two values were checked, water's binding among O on Ru and CO's barrier to burning among O on Rh (with 0.44 of a layer, against the measured 0.5), and the mean absolute error was 0.18 eV (20% of the mean size) in rev-vdW-DF2, 0.33 (37%) in r²SCAN+rVV10, 0.18 (21%) in optB88-vdW and 0.27 (30%) in RPBE. These are too few for a pass.", "A lower arrangement may exist. A fragment that is no step's reactant has seldom had such a start.", "Of 161 random states and tops on covered faces, a search twice as long from another seed found one lower by over 0.1 eV for 29 (18%), by 1.12 eV at most, and only a higher one for 25. It found one for 1 of the 2 that had none.", "In 14 random cases with no spin in the narrower cells, VASP's r²SCAN+rVV10 gave the saddles' heights over their two ends within 0.008 eV of this program's on average (1.0% of their mean size), and 0.04 eV at worst."], "outcome": "The top is a saddle that was converged on DFT's forces, with a negative curvature along its mode. DFT relaxations from its two sides gave the structures before and after it. Those could stop at 0.05 eV/Å, so either may be a shelf and no true minimum.", "top_above_the_reactants_eV": {"covered": {"rev-vdW-DF2": 2.24, "r²SCAN+rVV10": 2.35, "optB88-vdW": 2.29, "RPBE": 2.96, "range": "0.72 eV, 29% of their mean size (0.11 eV without RPBE)"}, "clean": {"rev-vdW-DF2": 1.31, "r²SCAN+rVV10": 1.34, "optB88-vdW": 1.31, "RPBE": 1.33}}, "top_above_the_free_molecule_eV": {"covered": {"rev-vdW-DF2": 1.83, "r²SCAN+rVV10": 1.91, "optB88-vdW": 1.7, "RPBE": 3.23, "range": "1.53 eV, 71% of their mean size (0.21 eV without RPBE)", "signs": "agree"}, "clean": {"rev-vdW-DF2": -0.94, "r²SCAN+rVV10": -1.0, "optB88-vdW": -0.94, "RPBE": 0.41}}, "rates": {"about": "By transition-state theory, at kT/h over the highest in free energy of the top and the two sides, with no tunnelling, diffusion or count of equivalent paths. Where two fragments meet, a constant is per site, and is to be multiplied by both coverages. The adsorbate's atoms vibrate harmonically on a rigid slab, with imaginary modes and those under 50 cm⁻¹ raised to that, which understates the entropy of what is loosely bound. They leave out the layer's own vibrations and the entropy of its arrangements. The products apart have no energy here, so no rise to them is counted.", "°C": [200, 300, 400], "forward": {"rev-vdW-DF2_zero_point_change_to_the_top_eV": -0.12, "rev-vdW-DF2_prefactor_over_the_top_at_300_°C_per_s": "2.8e+11", "log10_rate_constant_per_s": {"rev-vdW-DF2": [-11.2, -7.3, -4.5], "r²SCAN+rVV10": [-12.3, -8.2, -5.3], "optB88-vdW": [-11.7, -7.6, -4.8], "RPBE": [-18.9, -13.6, -9.9], "range": [7.7, 6.3, 5.4], "range_without_RPBE": [1.1, 0.9, 0.8]}}, "from_the_gas": {"about": "Of an ideal gas that is trapped at every collision, and then either leaves or takes this step, on 15 sites a nm². It assumes a free way to where the path begins, which may be a ready hole in the layer, so the real chance may be orders of magnitude lower.", "collisions_per_site_and_s_at_10_Pa": [6200.0, 5600.0, 5200.0], "log10_chance_per_collision_if_the_way_in_is_free": {"rev-vdW-DF2": [-23.8, -20.4, -18.0], "r²SCAN+rVV10": [-24.6, -21.1, -18.6], "optB88-vdW": [-22.4, -19.2, -17.0], "RPBE": [-38.7, -32.7, -28.5], "range": [16.3, 13.5, 11.5], "range_without_RPBE": [2.2, 1.9, 1.6]}}}, "in_rev-vdW-DF2": {"apart": {"Ti(CH3)Cl3*": "it lies clear of the slab", "H*": "H to 2 Al and 1 Ti"}, "along_the_path": {"before": {"eV_against_the_top_on_the_structures_mesh": -2.21, "parting_C2–H5_Å": 1.1, "bonded": "it lies clear of the slab"}, "top": {"eV_against_the_top_on_the_structures_mesh": 0.0, "parting_C2–H5_Å": 1.53, "bonded": "C to 1 Al; H to 1 Al"}, "after": {"eV_against_the_top_on_the_structures_mesh": -1.62, "parting_C2–H5_Å": 2.92, "bonded": "C to 1 Al; H to 2 Al and 1 Ti"}}, "at_the_top": {"bonds_to_the_slab_Å": {"C2–Al(s)": [2.1], "H5–Al(s)": [1.72]}, "own_bonds_Å": {"Ti1–C2": 2.05, "C2–H3": 1.11, "C2–H4": 1.11, "Ti1–Cl6": 2.2, "Ti1–Cl7": 2.19, "Ti1–Cl8": 2.2}, "bader_charge_e": -0.85, "bader_charges_e": {"Ti1": 1.87, "C2": -0.93, "H3": 0.08, "H4": 0.06, "H5": -0.39, "Cl6": -0.51, "Cl7": -0.51, "Cl8": -0.52}, "work_function_eV": {"the_layer_alone": 5.12, "with_it": 5.37}, "wavenumbers_cm-1": "1280i 14 24 35 76 86 92 111 119 164 250 363 373 393 481 485 560 713 876 1015 1259 1488 2891 2949", "to_the_nearest_spectators_Å": ["H5–Cl(l) 2.46", "H4–Cl(l) 2.55", "H3–Cl(l) 2.56"], "structure_Å": "Ti1 0.00 0.00 3.60; C2 0.22 0.83 1.75; H3 1.30 1.08 1.89; H4 -0.31 1.80 1.79; H5 0.74 0.63 0.32; Cl6 1.88 0.42 4.66; Cl7 -1.66 1.06 4.55; Cl8 -0.36 -2.17 3.50; Al(s) -0.90 0.16 0.10; Cl(l) 0.44 2.97 -0.38; Cl(l) -2.22 3.47 1.56; Cl(l) 2.80 -0.84 1.12"}}, "notes": ["Ti(CH3)Cl3* is bound differently on the clean face (Ti to 4 Al and 1 Ti; C to 1 Al; Cl to 1 Al (×3)), so the two faces' values are of unlike states.", "In RPBE the reactant lies above the free molecule at this structure, so barriers and rates from that state mean little there."], "doubts": ["Some of these results are doubtful; see the notes after them."], "notes_on_the_results": {"doubts": ["Ti(CH3)Cl3*, with the layer, moves an atom of the slab by about 1.53 Å, so it doesn't simply lie on the face as that was cut.", "In rev-vdW-DF2 1 of 5 starts of Ti(CH3)Cl3* didn't stay as they were. The lowest of those moved an atom of the surface by 2.6 Å, 1.81 eV above the given state.", "H*, with the layer, moves an atom of the slab by about 1.53 Å, so it doesn't simply lie on the face as that was cut.", "In rev-vdW-DF2 2 of 5 starts of H* didn't stay as they were. The lowest of those moved an atom of the surface by 2.3 Å, 0.02 eV above the given state.", "The top, with the layer, moves an atom of the slab by about 1.68 Å, so it doesn't simply lie on the face as that was cut."]}, "run_times": ["a search for a fragment's layers with the learned potential PET-MAD (108 atoms): 3,457 s on 16 vCPUs (AMD EPYC).", "anneals by molecular dynamics, and relaxations with a learned potential, and not DFT (98 atoms): 117 s on one shared H100.", "relaxations with a learned potential, and not DFT (98 atoms): 2 s on one shared H100.", "rev-vdW-DF2 relaxation of a slab in our DFT code, 3 runs (98 atoms): 88 to 437 s each on 16 vCPUs (AMD EPYC, Intel Xeon).", "rev-vdW-DF2 single point on a slab in our DFT code, with a search for lower electronic states, 4 runs (98 to 106 atoms): 26 to 633 s each on 16 vCPUs (AMD EPYC, Intel Xeon).", "a search for a fragment's poses with the learned potential PET-MAD (92 atoms): 869 s on 16 vCPUs (Intel Xeon).", "a search for a step's saddles with the learned potential PET-MAD, 3 runs (92 to 106 atoms): 767 to 2,216 s each on 16 vCPUs (AMD EPYC).", "a search for a fragment's poses among spectators with the learned potential PET-MAD (106 atoms): 1,021 s on 16 vCPUs (Intel Xeon).", "rev-vdW-DF2 search for a saddle and its ends in our DFT code, with the learned potential PET-MAD choosing the steps (106 atoms): 4,137 s on 16 vCPUs (Intel Xeon).", "r²SCAN+rVV10 single point on a slab in our DFT code, with a search for lower electronic states, 2 runs (98 to 106 atoms): 276 to 727 s each on 16 vCPUs (Intel Xeon).", "optB88-vdW single point on a slab in our DFT code, with a search for lower electronic states, 2 runs (98 to 106 atoms): 107 to 140 s each on 16 vCPUs (Intel Xeon).", "RPBE single point on a slab in our DFT code, with a search for lower electronic states, 2 runs (98 to 106 atoms): 70 to 80 s each on 16 vCPUs (Intel Xeon).", "rev-vdW-DF2 force constants of an adsorbate by finite differences in our DFT code, 2 runs (106 atoms): 332 to 586 s each on 16 vCPUs (AMD EPYC, Intel Xeon)."]}